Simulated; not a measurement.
{"property": "binding energies and charge levels of a defect pair", "host": "germanium", "formula": "Ge", "space_group": "Fd-3m", "defect": "P on a site of Ge next to Sn on a site of Ge", "symbol": "P_Ge–Sn_Ge", "method": "The defects' values and the gaps are calculated by DFT, and not measured. The main ones are the hybrid HSE06's, with r²SCAN's beside them where those were obtained. The program is the DFT code, a plane-wave PAW code, at 420 eV, with one mean-value k-point in each supercell. In every functional the cell is held at r²SCAN's lattice, and the host's sites and the distances between them are r²SCAN's. At each charge r²SCAN relaxed many starts in the small cell (sites, bonds made or broken, spins and random moves), and the best of those in the main cell. HSE06 then relaxed the best few at the charges that might be stable, with further starts where a carrier might settle on one atom. In the main cell the lowest states' energies add r²SCAN's change from that k-point to a 2×2×2 mesh. Charged cells have Kumagai and Oba's correction (Phys. Rev. B 89, 195205), by our own code, with the static permittivity. Band edges are the perfect crystal's in the same functional, a hybrid's from a coarse mesh plus r²SCAN's change to a fine one, and they aren't shifted to the measured gap. As a check of the size, r²SCAN's lowest structures were relaxed again in the large cell. There is no spin–orbit coupling, dispersion term or vibrational energy. Each run's spin is collinear and fixed. Open shells with no net spin were tried only on dangling bonds in a covalent crystal, or where some moments had turned over by themselves. Holes on separate anions were mostly tried only with parallel spins, so their net spin is undecided.", "known_error": "Against 60 measured levels of pairs, most of them in Si and none a deep one in an oxide, this method's HSE06 missed by 0.09 eV on average and by at most 0.42, so close levels or spins may be in the wrong order, and 14 of the 60 came out metastable or at or beyond a band's edge. Against 18 measured binding energies HSE06 missed by 0.21 eV on average and by at most 0.74, nearly always binding too strongly. Other functionals' values weren't checked against measurements. Levels in wide-gap oxides and nitrides are probably less sure, since they move with the share of exact exchange. The large cell moved about 95% of r²SCAN's levels and bindings by 0.09 eV or less, though it tends to move a layered host's further. Searching 61 defects again, with three times the random moves, found a lower state in HSE06 for 5 of them, by 0.2 to 0.5 eV, and at 7 of 183 stable charges.", "definitions": "The two parts are nearest neighbours of their kinds of site, and an interstitial lies beside its partner or on an atom beside it. A binding energy is the separate parts' energy less the pair's, so it's positive where they attract. At a fixed charge the parts share it in the cheapest way that their counted states allow, which may leave a hole (h⁺) or an electron (e⁻) to the crystal. At a given Fermi level each has its own stable charge, and electrons come and go at that level. A neutral defect is the lowest of its neutral state and its charged ones with their carriers given to the crystal, at the band's edge or self-trapped. Each charge has the lowest sites, shape and spin that were found for it, so a level may join states on unlike sites. Levels are thermodynamic. Stable charges, structures and unlabelled values are HSE06's. A level at or just beyond an edge is of a localised state, and may lie inside the real gap, above all where HSE06's is too narrow. Another functional's values are for the same charges, from its own valence band, and may lie outside its own gap. They're left out where no such state was obtained in it, or its lowest isn't counted. A state isn't counted if a carrier has over 30% of its weight spread on the far half of the atoms, so shallow, hydrogen-like levels are missing, and such a donor or acceptor shows as charged across the gap. Nor is one in which the host breaks down at an extreme charge, by joining its anions with more holes than the parts bring or by further atoms leaving their sites, though most that have a milder charge's shape do count, as do most pairs with v_O at +2. Such states weren't searched in full. A state's energy is its cell's less the perfect cell's, with its electrons exchanged at the valence band's top and no reservoir for its atoms. Its nearest atoms are in Å from its middle. An atom's moment is the spin in its share of the cell, which can be a neighbour's dangling bond's. A small v is a vacancy.", "notes_with_values_in_HSE06_unless_they_name_another_method": [], "band_gap_eV": {"HSE06": 0.75, "r2SCAN": 0.35}, "binding_energies": {"at_fixed_charge": [{"reaction": "P_Ge(+1) + Sn_Ge(0) → P_Ge–Sn_Ge(+1)", "binding_eV": {"HSE06": 0.16, "r2SCAN": 0.16, "r2SCAN_in_the_large_cell": 0.16}}], "by_fermi_level_in_HSE06": [{"fermi_level": "the valence band's top", "reaction": "P_Ge(+1) + Sn_Ge(0) → P_Ge–Sn_Ge(+1)", "binding_eV": {"HSE06": 0.16}}, {"fermi_level": "mid-gap", "reaction": "P_Ge(+1) + Sn_Ge(0) → P_Ge–Sn_Ge(+1)", "binding_eV": {"HSE06": 0.16}}, {"fermi_level": "the conduction band's bottom", "reaction": "P_Ge(+1) + Sn_Ge(0) → P_Ge–Sn_Ge(+1)", "binding_eV": {"HSE06": 0.16}}], "between_neutral_defects_in_HSE06": {"binding_eV": {"HSE06": 0.16}, "with_their_carriers_in_the_crystal": ["P_Ge–Sn_Ge(+1)", "P_Ge(+1)"]}, "further_apart_in_r2SCAN": {"charge": 1, "about": "Some pairings beyond nearest neighbours, on the nearest pair's kinds of site, each relaxed once at its spin, with no search. A negative energy means that it's bound more strongly.", "pairings": [{"sites_apart_Å": 4.01, "energy_above_the_nearest_pair_eV": {"r2SCAN": 0.15}}, {"sites_apart_Å": 4.71, "energy_above_the_nearest_pair_eV": {"r2SCAN": 0.18}}, {"sites_apart_Å": 5.68, "energy_above_the_nearest_pair_eV": {"r2SCAN": 0.17}}]}}, "stable_charges_in_HSE06": [1], "charge_transition_levels": [], "parts_alone": {"P_Ge": {"stable_charges_in_HSE06": [1], "charge_transition_levels": []}, "Sn_Ge": {"stable_charges_in_HSE06": [0], "charge_transition_levels": []}}, "states": [{"method": "HSE06, with r²SCAN's change to the finer mesh in its energy", "charge": 1, "stable_for_fermi_levels_eV": [0.0, 0.75], "net_spin_μB": 0, "structure": "One P lies on a 4-fold site of Ge, with 3 Ge at 2.41 Å and 1 Sn at 2.57 Å. One Sn lies on a 4-fold site of Ge, with 1 P at 2.57 Å and 3 Ge at 2.60 Å. Those two atoms are 2.57 Å apart.", "energy_eV": {"HSE06": 1807.383}, "of_which_Kumagai_Oba_correction_eV": 0.082, "nearest_atoms": ["P 0.74 -0.74 0.74", "Sn -0.74 0.74 -0.74", "Ge 2.09 -2.09 -0.73", "Ge 2.09 0.73 2.09", "Ge -0.73 -2.09 2.09", "Ge -2.24 2.24 0.76", "Ge -2.24 -0.77 -2.24", "Ge 0.77 2.24 -2.24"]}], "search": {"charges_tried": [-1, 0, 1, 2, 3], "r2SCAN_relaxations_in_the_small_cell": 194, "r2SCAN_relaxations_in_the_main_cell": 11, "HSE06_relaxations": 1}, "host_crystal": {"lattice": "relaxed in r²SCAN", "primitive_cell_Å": ["0.0000 2.8377 -2.8377", "-2.8373 -2.8377 0.0000", "0.0000 2.8377 2.8377"], "atoms_Å": ["Ge -2.1280 0.7094 -2.1283", "Ge -0.7093 2.1283 2.1283"], "static_permittivity_in_r2SCAN_xx_yy_zz": [17.6, 17.6, 17.6], "supercells": {"small": {"atoms": 64, "nearest_image_Å": 11.3}, "main": {"atoms": 216, "nearest_image_Å": 17.0, "matrix": [[3, 6, 3], [3, 0, 3], [3, 0, -3]], "k_point": [0.23, -0.23, -0.25]}, "large": {"atoms": 440, "nearest_image_Å": 23.7}}}, "run_times": ["search of many r²SCAN relaxations, four at a time, in the small cell, 8 runs (64 atoms): 611 to 2,925 s each on 16 vCPUs (AMD EPYC, Intel Xeon).", "r²SCAN relaxation, in the main cell: 79 s on 32 vCPUs (AMD EPYC).", "r²SCAN relaxation, in the main cell, 14 runs: 6 to 16 s each on one H100.", "HSE06 band edges, in the primitive cell (2 atoms): 10 s on 32 vCPUs (AMD EPYC).", "r²SCAN band edges, in the primitive cell, 2 runs (2 atoms): 6 to 20 s each on 32 vCPUs (AMD EPYC).", "HSE06 relaxation, in the main cell, 2 runs: 16 to 19 s each on one H100.", "r²SCAN single point, in the main cell on 2×2×2 k-points: 239 s on 32 vCPUs (AMD EPYC).", "r²SCAN single point, in the main cell on 2×2×2 k-points, 7 runs: 11 s each on one H100.", "r²SCAN single point, in the main cell: 5 s on one H100.", "r²SCAN relaxation, in the large cell, 2 runs: 14 to 16 s each on one H100."]}